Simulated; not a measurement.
{"property": "capture of carriers at a defect's level", "host": "β-Si₃N₄", "formula": "Si3N4", "space_group": "P6_3/m", "defect": "Hf on a site of Si next to a vacancy of N", "symbol": "Hf_Si–v_N", "level": "(0/-1)", "lies_on": "site 1 of N's 2 kinds (3 Si at a mean 1.73 Å in the crystal)", "series": ["Capture at the levels of Hf_Si–v_N in β-Si₃N₄", "Capture at the (0/-1) level of Hf_Si in β-Si₃N₄, alone and with a neighbouring defect", "Capture at the (0/-1) level of v_N in β-Si₃N₄, alone and with a neighbouring defect"], "method": "Every value is calculated by DFT, and not measured, in our plane-wave PAW DFT code. Each is under its method's name: the screened hybrid HSE06; DD-r²SCAN, which is r²SCAN with a share of 1/ε∞ = 0.248 of unscreened exact exchange; the middle-range hybrid HISS; or plain r²SCAN, whose gap is too narrow. The cell has 168 sites, on r²SCAN's lattice, with one mean-value k-point and smooth cutoffs centred on 480 eV (HSE06 and HISS) and 510 eV (DD-r²SCAN and r²SCAN). Each charge's start came from a search of many sites, shapes and spins in r²SCAN and HSE06, on an earlier build. HSE06 relaxed those starts. To find two states that a downhill path joins, one charge's structure is then given the other charge and relaxed. Each method relaxed both states at those spins, and followed each along the line through the minima, with closed shells kept unpolarised. Lower electronic states were searched for at both minima's structures, and not at the other points. The points take a looser SCF tolerance than the default, which moved a test's energy by under 0.2 meV. Where the carrier leaves its orbital on the defect, the difference of the two curves is extended as a straight line. Levels have Kumagai and Oba's correction (Phys. Rev. B 89, 195205), and count from that method's own band edges. The ions beyond the cell are added, as a second vibration that a point charge displaces, to the relaxation energies, Huang–Rhys factors, light, barriers and cross-sections. Cross-sections follow Alkauskas, Yan and Van de Walle (Phys. Rev. B 90, 075202), on each method's anharmonic curves. All take HSE06's electron–phonon coupling with the bands within 26 meV of the edge, uncorrected for the cell's charge, and a point charge's Sommerfeld factor at HSE06's harmonic mean mass. That analysis is by our own code. There is no spin–orbit coupling, dispersion term, vibrational entropy or narrowing of the gap by vibrations.", "lab_check": {"result": "This kind missed most of the marks that were set before it was compared with measurements. Only its levels passed. The figures are HSE06's, mostly for Si, Ge and GaN, and no gate oxide or silicon nitride was checked.", "levels": "Passed in HSE06 and DD-r²SCAN, and missed in the other two. 55 of 57 were found, and missed by 0.13 eV on average (10% of the gap), and by up to 0.67. DD-r²SCAN's missed by 0.13, HISS's by 0.18 and r²SCAN's by 0.28. Differences within a host missed by 0.14 eV, which is 90% of their mean size, though those over 0.2 eV had the right sign in 93% of pairs. The only three in oxides (Ga₂O₃ and ZnO) were all about 0.4 eV too shallow (34 to 71% of their depth). HSE06's gaps of GaN and AlN are 8% too narrow, and the other hybrids' 5 to 16% too wide. Oxides' gaps may be further off.", "relaxation_energies": "Missed. 20 were too large by 0.17 eV on average (53% of the measured mean), as an offset and not a factor, and the other hybrids' were larger still. In GaN about 0.07 eV of that comes from how the measured ones are defined. Changes within a host were good to 28%, and those over 0.1 eV had the right sign in 96% of pairs. Ten phonon energies were 37% too low, largely as they leave out the ions beyond the cell.", "light": "Missed. All 16 energies were too low, by 0.45 eV on average (17%; DD-r²SCAN's missed by 12% and HISS's by 11%) and by up to 1.3 in ZnO, though changes over 0.2 eV within a host all had the right sign. Ten widths in GaN were within 11% on average, but their order was unreliable.", "cross_sections": "Missed badly. 30 of 44 got a value. The 16 that release under three times their relaxation energy were off by a median factor of 10, and by up to 10⁵. The other 14 were off by a median factor of about 6,000, and by up to 10¹⁰ or more, nearly all too low, as were all 7 at attractive centres.", "barriers": "Missed. The cross-sections' own had a value for only 11, which missed by 0.02 eV on average, or as much as their size. Of the 16 classical barriers on the curves, 8 were under 0.1 eV, and the rest were 0.12 to 2.3 eV. So a high barrier or a small cross-section here doesn't show that the real capture is slow."}, "known_error": "A random sample, of 69 levels of 25 defects, was repeated in HSE06 in a cell about twice as large, at one k-point. In gaps over 2 eV the levels moved by 0.3% of the gap on average, the relaxation energies by 1.5% of their mean and the barriers by 5% of theirs. In narrower gaps those were 1.3%, 7% and 27%, the last mostly in a few cases. Cross-sections typically moved under twofold, but at worst by over 10⁵ (in Ge). By the later, fuller set of those repeats, about one in nine distances between the minima, and one in seven Huang–Rhys factors, moved by 10% or more. Searching 26 crossings in all coordinates changed their barriers by about 20% of their mean, and lowered 5 by over 0.1 eV. In a small cell, VASP's HSE06 repeated 172 sums of the two relaxation energies to 0.3% of their mean in the wider gaps, and to 0.5% in the narrower. In one more it ended in another electronic state, and was 55% higher. A barrier that rests on an extended curve is rough. Searching 61 defects again, with three times the random moves, found a lower state at 7 of their 183 stable charges (4%).", "definitions": "Q is the mass-weighted distance along the straight line from the higher charge's minimum (x = 0) to the lower's (x = 1). A charge's relaxation energy is its energy at the other's structure above its own minimum. Its phonon energy is from the cell's curvature along Q about that minimum, and its Huang–Rhys factor counts the phonons in its relaxation. A barrier on the curves is the least classical energy at which the two states meet, with the carrier at its band's edge. Tunnelling or a crossing off the line can make a real activation energy far lower, and a repulsive centre's field adds to it. Marcus's is (released − λ)²/4λ, for the mean relaxation energy λ, where the two are within twofold. A capture is inverted if it releases more than the final charge's relaxation energy. Light's energies are vertical ones, between the level and that band's edge. They're given where they lie in the gap and both charges keep the carrier on the defect, and don't show that it glows. A width is at half height, for a Gaussian. It takes one vibration along the line for all those in the cell, and so is narrower than they would give wherever soft and stiff ones both take part. A cross-section is for direct capture by many phonons alone, into one final structure, and is the coefficient over √(3kT/m), with the density-of-states mass. It leaves out capture through excited or hydrogen-like states, other vibrations, Auger capture and light, so a real one can be far larger. The carrier is taken to be in its band, though many oxides trap holes by themselves. A host's atom between the sites, with an empty site beside it, has sometimes just swung aside by about 1 Å, with its bonds whole. A small v is a vacancy.", "band_gap_eV": {"HSE06": 5.77, "DD-r²SCAN": 6.95, "HISS": 6.62, "r²SCAN": 4.99}, "level_above_valence_band_eV": {"HSE06": 2.92, "DD-r²SCAN": 3.53, "HISS": 3.43, "r²SCAN": 2.39}, "distance_between_the_minima_u½Å": {"HSE06": 1.63, "DD-r²SCAN": 1.65, "HISS": 1.65, "r²SCAN": 1.59}, "longest_move_of_an_atom_Å": {"HSE06": 0.11, "DD-r²SCAN": 0.11, "HISS": 0.12, "r²SCAN": 0.11}, "part_of_each_relaxation_energy_from_ions_beyond_the_cell_eV": 0.21, "states": [{"charge": 0, "net_spin_μB": 1, "structure_in_HSE06": "One Hf lies 0.43 Å from a 4-fold site of Si, with 4 N at 2.02 to 2.74 Å. A 3-fold site of N is empty, 1.34 Å from the Hf.", "relaxation_energy_eV": {"HSE06": 0.75, "DD-r²SCAN": 0.79, "HISS": 0.81, "r²SCAN": 0.72}, "phonon_energy_meV": {"HSE06": 41, "DD-r²SCAN": 42, "HISS": 43, "r²SCAN": 41}, "Huang_Rhys_factor": {"HSE06": 15.0, "DD-r²SCAN": 15.0, "HISS": 16.0, "r²SCAN": 14.0}}, {"charge": -1, "net_spin_μB": 0, "structure_in_HSE06": "One Hf lies 0.52 Å from a 4-fold site of Si, with 4 N at 2.05 to 2.79 Å and 2 Si at 2.55 to 2.64 Å. A 3-fold site of N is empty, 1.26 Å from the Hf.", "relaxation_energy_eV": {"HSE06": 0.76, "DD-r²SCAN": 0.8, "HISS": 0.83, "r²SCAN": 0.73}, "phonon_energy_meV": {"HSE06": 43, "DD-r²SCAN": 44, "HISS": 44, "r²SCAN": 42}, "Huang_Rhys_factor": {"HSE06": 15.0, "DD-r²SCAN": 15.0, "HISS": 16.0, "r²SCAN": 14.0}}], "electron_capture": {"reaction": "Hf_Si–v_N(0) + e⁻ → Hf_Si–v_N(-1)", "centre": "neutral", "energy_released_eV": {"HSE06": 2.85, "DD-r²SCAN": 3.42, "HISS": 3.2, "r²SCAN": 2.6}, "Marcus's_barrier_eV": {"HSE06": 1.45, "DD-r²SCAN": 2.17, "HISS": 1.72, "r²SCAN": 1.21}, "emitted_light_eV": {"HSE06": 2.08, "DD-r²SCAN": 2.62, "HISS": 2.37, "r²SCAN": 1.86}, "its_width_at_0_K_eV": {"HSE06": 0.53, "DD-r²SCAN": 0.54, "HISS": 0.54, "r²SCAN": 0.52}, "absorbed_light_that_frees_the_carrier_eV": {"HSE06": 3.59, "DD-r²SCAN": 4.21, "HISS": 4.01, "r²SCAN": 3.31}, "doubts_on_the_cross_section": "In HSE06 the capture releases over three times its relaxation energy, where one vibration gives far too little, and other routes usually take over.", "direct_multiphonon_cross_section_at_300_K_cm²": {"HSE06": 3.2e-23, "DD-r²SCAN": "under 1e-24", "HISS": "under 1e-24", "r²SCAN": 7e-22}, "in_HSE06": {"coupling_eV_per_u½Å": 0.057, "coupling_taken_at": "Hf_Si–v_N(-1)", "Sommerfeld_factor_at_300_K": 1.0, "coefficient_at_300_K_cm³_per_s": 4.4e-16, "cross_section_cm²": {"150 K": 1.1e-23, "450 K": 1.6e-22}, "its_activation_energy_near_300_K_eV": 0.08}}, "hole_capture": {"reaction": "Hf_Si–v_N(-1) + h⁺ → Hf_Si–v_N(0)", "centre": "attractive", "energy_released_eV": {"HSE06": 2.92, "DD-r²SCAN": 3.53, "HISS": 3.43, "r²SCAN": 2.39}, "barrier_on_the_curves_eV": {"DD-r²SCAN": "over 2.5"}, "Marcus's_barrier_eV": {"HSE06": 1.55, "DD-r²SCAN": 2.34, "HISS": 2.07, "r²SCAN": 0.96}, "emitted_light_eV": {"HSE06": 2.17, "DD-r²SCAN": 2.74, "HISS": 2.61, "r²SCAN": 1.68}, "its_width_at_0_K_eV": {"HSE06": 0.52, "DD-r²SCAN": 0.53, "HISS": 0.54, "r²SCAN": 0.51}, "absorbed_light_that_frees_the_carrier_eV": {"HSE06": 3.68, "DD-r²SCAN": 4.33, "HISS": 4.26, "r²SCAN": 3.13}, "doubts_on_the_cross_section": "In HSE06 the capture releases over three times its relaxation energy, where one vibration gives far too little, and other routes usually take over. An attractive centre often captures much faster through its hydrogen-like states.", "direct_multiphonon_cross_section_at_300_K_cm²": {"HSE06": 8.3e-24, "DD-r²SCAN": "under 1e-24", "HISS": "under 1e-24", "r²SCAN": 1.2e-20}, "in_HSE06": {"coupling_eV_per_u½Å": 0.015, "coupling_taken_at": "Hf_Si–v_N(0)", "Sommerfeld_factor_at_300_K": 21.0, "coefficient_at_300_K_cm³_per_s": 9.7e-17, "cross_section_cm²": {"150 K": 4.4e-24, "450 K": 3.2e-23}, "its_activation_energy_near_300_K_eV": 0.06}}, "agreement_between_methods": {"the_level_lies": {"in the gap's upper half": "HSE06, DD-r²SCAN and HISS", "in the gap's lower half": "r²SCAN"}, "the_lower_barrier_on_the_curves_is": {"the electron's": "HSE06, DD-r²SCAN and HISS", "the hole's": "r²SCAN"}, "the_electron's_capture_is": {"inverted": "HSE06, DD-r²SCAN, HISS and r²SCAN"}, "the_hole's_capture_is": {"inverted": "HSE06, DD-r²SCAN, HISS and r²SCAN"}, "range_of_λ_among_the_hybrids_as_percent_of_its_mean": 8}, "atoms_in_HSE06": {"orbital_that_takes_the_carrier": "By Löwdin's projections at x = 0.5 and one k-point, which can make like atoms differ, it has 33% on Hf1 (mostly d), 18% on Si2 (mostly p), 17% on Si1 (mostly p) and 6% on N4 (mostly p), and 1% on the half of the atoms that is furthest from the defect.", "bonds_and_near_distances_that_change_most_Å_from_0_to_-1": ["Si1–Hf1 2.756 → 2.635", "Si2–Hf1 2.660 → 2.551", "N3–Hf1 2.079 → 2.154", "Si1–N6 1.749 → 1.806", "N4–Hf1 2.744 → 2.793", "N1–Hf1 2.018 → 2.051", "N2–Hf1 2.018 → 2.051", "N5–Hf1 3.076 → 3.043", "Si2–Si1 3.008 → 3.035"], "shortest_distances_between_a_vacancy's_neighbours_Å": ["Si–Hf 2.66 → 2.55 (3.00 in the perfect crystal)", "Si–Hf 2.76 → 2.64 (3.00 in the perfect crystal)", "Si–Si 3.01 → 3.04 (3.00 in the perfect crystal)"], "columns": "atom | place at x = 0, in Å from the defect's middle | move to x = 1, in Å | moments at x = 0 and 1, in μB | Bader charges likewise", "nearest_atoms": ["Hf1 | -0.16 -0.65 0.00 | -0.02 0.09 0.00 | 0.30 0.00 | 2.22 2.13", "Si1 | 1.75 1.34 0.00 | -0.01 -0.09 0.00 | 0.18 0.00 | 2.18 1.92", "Si2 | -1.22 1.79 0.00 | -0.03 -0.04 0.00 | 0.17 0.00 | 2.20 1.96", "N1 | -0.96 -1.57 1.61 | 0.00 0.01 0.01 | 0.01 0.00 | -2.21 -2.24", "N2 | -0.96 -1.57 -1.61 | 0.00 0.01 -0.01 | 0.01 0.00 | -2.21 -2.24", "N3 | 1.60 -1.75 0.00 | 0.00 -0.01 0.00 | 0.04 0.00 | -2.22 -2.26", "N4 | -2.59 0.62 0.00 | -0.11 0.02 0.00 | 0.07 0.00 | -2.37 -2.38", "N5 | 0.16 0.64 2.77 | 0.01 0.00 0.00 | 0.00 0.00 | -2.37 -2.37"]}, "curves_in_HSE06": {"columns": "x | Q in u½Å | the cell's energy in eV above its own minimum, of Hf_Si–v_N(0) | of Hf_Si–v_N(-1). Brackets mark a point that the curve leaves out, as one charge's electrons are changing their state there or before it, and a dash one that wasn't obtained.", "points": ["-2.26 | -3.68 | 2.587 | 5.206", "-1.64 | -2.67 | 1.392 | 3.567", "-1.06 | -1.73 | 0.595 | 2.257", "-0.51 | -0.83 | 0.138 | 1.241", "0.00 | 0.00 | 0.000 | 0.556", "0.25 | 0.41 | 0.034 | 0.316", "0.50 | 0.81 | 0.135 | 0.141", "0.75 | 1.22 | 0.304 | 0.036", "1.00 | 1.63 | 0.541 | 0.000", "1.50 | 2.44 | 1.214 | 0.144", "2.01 | 3.27 | 2.197 | 0.604", "2.54 | 4.13 | 3.483 | 1.402", "3.08 | 5.02 | 5.125 | 2.600"]}, "host_crystal": {"primitive_cell_Å": ["0.0000 0.0000 -2.9061", "3.8027 -6.5865 0.0000", "-7.6055 0.0000 0.0000"], "supercell_matrix": [[0, 2, 1], [0, 1, -1], [-4, -1, 0]], "nearest_image_Å": 13.2, "means_over_directions_in_r²SCAN": {"optical_permittivity": 4.02, "static_permittivity": 7.75, "mean_longitudinal_optical_phonon_meV": 130}, "masses_of_one_band_and_valley_in_HSE06": {"electron": {"density_of_states": 0.71, "harmonic_mean": 0.47}, "hole": {"density_of_states": 1.0, "harmonic_mean": 0.96}}}, "run_times": ["HSE06 relaxation and search for lower electronic states in our DFT code, 3 runs (167 atoms): 19 to 25 s each on one H100.", "HSE06 in our DFT code: both charges' relaxations, the points of both curves, and the searches for lower electronic states (167 atoms): 156 s on one H100.", "HSE06 relaxation of the perfect supercell, and band edges in the primitive cell, in our DFT code (168 atoms): 27 s on one H200.", "HSE06 electron–phonon couplings with the band edges in our DFT code (167 atoms): 96 s on one H100.", "DD-r²SCAN in our DFT code: both charges' relaxations, the points of both curves, and the searches for lower electronic states (167 atoms): 193 s on one H100.", "DD-r²SCAN relaxation of the perfect supercell, and band edges in the primitive cell, in our DFT code (168 atoms): 17 s on one H200.", "HISS in our DFT code: both charges' relaxations, the points of both curves, and the searches for lower electronic states (167 atoms): 209 s on one H100.", "HISS relaxation of the perfect supercell, and band edges in the primitive cell, in our DFT code (168 atoms): 37 s on one H200.", "r²SCAN in our DFT code: both charges' relaxations, the points of both curves, and the searches for lower electronic states (167 atoms): 563 s on 32 vCPUs (AMD EPYC 9755).", "r²SCAN relaxation of the perfect supercell, and band edges in the primitive cell, in our DFT code (168 atoms): 12 s on 32 vCPUs (AMD EPYC)."]}